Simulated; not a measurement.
{"formula": "LaBr3", "space_group": "P6_3/m", "property": "the gap in a hybrid made for molecules, with unscreened exchange at long range", "method": {"name": "a long-range corrected hybrid, starting from the crystal as relaxed in r²SCAN+rVV10", "program": "dft", "settings": {"hybrid": "LC-wPBE"}, "run_in": "LC-ωPBE", "as_run": ["The DFT code calculated the crystal as relaxed in r²SCAN+rVV10, with no atom moved, in LC-ωPBE, which has no exact exchange at short range and 100% at long range, on PBE."], "in_general": "CAM-B3LYP (Yanai et al., 2004) and LC-ωPBE (Vydrov and Scuseria, 2006) lack a crystal's screening. Spin–orbit coupling and zero-point motion are left out. Allowing for those, in our tests CAM-B3LYP's gaps were 1 to 3 eV too wide in semiconductors and main-group oxides, and LC-ωPBE's 4 to 5, reaching 5 and 7 with partly filled d shells. CAM-B3LYP was within about 1 eV in alkali halides and alkaline-earth fluorides. The DFT code gives the levels and the moments. Our own scripts find the band edges, taking levels between the k-mesh's points from a like hybrid of shorter range."}, "notes": ["The DFT code calculated the crystal as relaxed in r²SCAN+rVV10, with no atom moved, in LC-ωPBE, which has no exact exchange at short range and 100% at long range, on PBE."], "structure": {"cell": {"a": 7.964, "c": 4.509}, "sites": [["La", "2c", "1/3", "2/3", 0.25], ["Br", "6h", 0.3841, 0.086, 0.25]], "relaxed_in": "r²SCAN+rVV10", "starting_structure": "a measured one from the Crystallography Open Database"}, "values": {"band_gap_by_LC-ωPBE_in_eV": 9.7}, "notes_on_the_results": {"notes": ["Band gap (LC-ωPBE): 9.70 eV, direct, at Γ. r²SCAN+rVV10's own gap is 3.61 eV, and direct."]}, "run_times": {"this_calculation": ["LC-ωPBE single point (8 atoms, 36 k-points): 33 s on 16 vCPUs (AMD EPYC).", "The DFT code, double-range-separated hybrid single point with band energies (8 atoms, 36 k-points, bands at 3 k-points): 54 s on 16 vCPUs (AMD EPYC).", "Together these used 23 vCPU-minutes."]}}